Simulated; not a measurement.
{"formula": "Sc4Rh2Ga", "space_group": "R-3m", "property": "orbital make-up of the electronic states", "method": {"name": "r²SCAN, with Löwdin's projections of the states", "program": "our DFT code", "known_error": "In our tests on 61 crystals, our DFT code and VASP agreed within 0.05 eV on a centre and 1 point on a share nine times in ten, but another choice of orbitals often changes a share by 10 to 60% of itself, and typically moves a centre by 0.1 eV, or by 0.3 for an early metal's d and 0.7 for a metal's p."}, "notes": ["Our DFT code projects the states on free atoms' orbitals, made orthogonal by Löwdin's method, and our own script averages over energy, so counts and shares are approximate.", "A shell's centre is the mean energy of the middle 80% of its filled states, over all its element's atoms, and its marks are the means around their 10% and 90% points. Its count includes its share of the bonds, so a formally empty shell has one too.", "Energies are from the Fermi level, and states are counted down to −12 eV, or −17 for Sc 3d, Ga 4s and Ga 4p. A shell may have gaps between its marks, so its centre is a mean and needn't be a level. Weight in a distant band can pull a mark far out, and the centre too.", "Densities of states are of both spins, and are converged to about 5%, except beside narrow peaks and in dips. Those at the Fermi level are averaged over about 0.1 eV, so beside a steep edge they take in its tail.", "The rest of the states lies in shells that aren't named, such as most elements' outer s, or in no orbital, as between the atoms. Most metals' empty p shells aren't projected on, so their neighbours' counts and shares take in part of that weight.", "The d shell of Sc is wide enough to take in part of the neighbours' states, so its weight in the filled states and at the Fermi level can be too high."], "structure": {"cell": {"a": 4.587, "c": 22.036}, "sites": [["Sc", "6c", 0, 0, 0.1299], ["Sc", "6c", 0, 0, 0.3825], ["Rh", "6c", 0, 0, 0.2538], ["Ga", "3a", 0, 0, 0]], "relaxed_in": "r²SCAN", "starting_structure": "a calculated one from the Alexandria database"}, "values": {"filled_shells": {"Sc 3d": {"electrons_per_atom": 1.8, "centre_eV": -1.97, "lower_mark_eV": -3.9, "upper_mark_eV": -0.3}, "Rh 4d": {"electrons_per_atom": 8.4, "centre_eV": -2.8, "lower_mark_eV": -3.5, "upper_mark_eV": -2.0}, "Ga 4s": {"electrons_per_atom": 1.3, "centre_eV": -6.64, "lower_mark_eV": -7.8, "upper_mark_eV": -2.2}, "Ga 4p": {"electrons_per_atom": 2.8, "centre_eV": -2.37, "lower_mark_eV": -4.3, "upper_mark_eV": -0.4}}, "states_at_the_fermi_level_per_eV_per_atom": 0.55, "mean_states_per_eV_per_atom_in_ranges_from_the_fermi_level": {"−1.5 to 0 eV": 0.55, "−0.3 to 0 eV": 0.55, "0 to 0.3 eV": 0.47, "0 to 1.5 eV": 0.9}, "shares_at_the_fermi_level_percent": {"Sc 3d": 62, "Rh 4d": 10, "Ga 4p": 9, "Ga 4s": 2, "the rest": 17}, "states_at_the_fermi_level_per_eV_per_atom_of_its_element": {"Sc 3d": 0.59, "Rh 4d": 0.19, "Ga 4s": 0.068, "Ga 4p": 0.34}}, "ground_state": {"method": "r²SCAN", "program": "our DFT code", "energy_above_hull_meV_per_atom": 96, "magnetic_order": "none"}, "notes_on_the_results": {"notes": ["Within 1.5 eV of the Fermi level the density of states, per eV and atom and averaged over about 0.1 eV, is highest (1.42) at +1.00 eV. Within 1.5 eV of the Fermi level it is lowest (0.24) at −1.20 eV."]}, "run_times": {"this_property": ["Our DFT code, r²SCAN single point with density of states (7 atoms, 9×9×9 k-mesh, 17×17×17 k-mesh for the density of states): 18 s on 16 vCPUs (AMD EPYC)."]}}